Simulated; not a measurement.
{"formula": "CaLaAl", "space_group": "C2/m", "property": "relaxed structure and formation energy", "method": {"name": "r²SCAN", "program": "dft", "known_error": "On alloys and other crystals with few anions or none in our tests, it missed measured formation enthalpies by 0.05 eV per atom and volumes by 1.5% on average. Its competing phases and elements may have used any of our builds. Put on one zero, their energies agreed within 0.13 meV per atom in nine of ten, but about one magnetic run in fifty ended in another state."}, "notes": ["A learned potential took the relaxation's first steps, and DFT finished it. No distortion of lower symmetry was looked for, except any that an order of spins or orbitals brings, so the crystal may be unstable against one.", "The hull is built from a list of measured and predicted phases of these elements, in the same method. Most of those were relaxed by a learned potential and then loosely by DFT, which in a few left the potential's cell as it was.", "The states at the Fermi level are averaged over about 0.1 eV.", "The formation energy is relative to fcc Ca, double hcp La and fcc Al."], "caution": "Some of these results are doubtful; see the notes after them.", "values": {"formation_energy_eV_per_atom": -0.259, "energy_above_hull_meV_per_atom": 69, "cohesive_energy_eV_per_atom": 3.46, "band_gap_eV": 0.0, "states_at_fermi_level_per_eV_per_atom": 0.45, "unenhanced_sommerfeld_coefficient_mJ_per_K2_per_mol_of_atoms": 1.06, "density_g_per_cm3": 3.69, "volume_Å3_per_atom": 30.91, "magnetic_order": "antiferromagnetic", "kind_of_order_is_decided_in_this_method": true, "net_moment_μB_per_formula_unit": 0.0, "dimensions_of_bonding": 3, "is_polar": false, "nearest_neighbours_Å": {"Al–Al": 2.68, "La–Al": 3.23, "Ca–Al": 3.29}, "neighbours": {"Ca": "4 Al (1 at 3.29, 2 at 3.33 and 1 at 3.70 Å), 6 La at 3.58 to 4.06 Å and 3 Ca (2 at 3.74 and 1 at 3.88 Å)", "La": "5 Al (2 at 3.23, 1 at 3.34 and 2 at 3.59 Å), 2 La at 3.35 and 3.92 Å and 6 Ca at 3.58 to 4.06 Å", "Al": "1 Al at 2.68 Å, 5 La (2 at 3.23, 1 at 3.34 and 2 at 3.59 Å) and 4 Ca (1 at 3.29, 2 at 3.33 and 1 at 3.70 Å)"}, "lowest_mixture_of_other_formulas": [{"formula": "LaAl", "space_group": "Cmcm", "share_of_atoms": 0.667, "formation_energy_eV_per_atom": -0.466, "structure_is_from": "the Materials Project"}, {"formula": "Ca", "share_of_atoms": 0.333}], "energy_above_that_mixture_meV_per_atom": 51}, "structure": {"cell": {"a": 11.355, "b": 5.308, "c": 6.89, "beta": 116.74}, "sites": [["Ca", "4i", 0.1912, 0, 0.1264], ["La", "4i", 0.4432, 0, 0.6863], ["Al", "4i", 0.1317, 0, 0.6128]], "relaxed_in": "r²SCAN", "before_relaxation": {"source": "a calculated one from the Alexandria database", "space_group": "C2/m", "cell": {"a": 11.287, "b": 5.276, "c": 6.88, "beta": 116.48}, "sites": [["Ca", "4i", 0.1906, 0, 0.1262], ["La", "4i", 0.4456, 0, 0.6838], ["Al", "4i", 0.1343, 0, 0.6143]]}}, "notes_on_the_results": {"notes": ["The crystal lies 69 meV per atom above another structure of this formula, one from OQMD in space group P6_3/mmc. That structure has a formation energy of −0.328 eV per atom and 30.1 Å³ per atom, and is listed with 6 atoms in its primitive cell. On its own mesh of k-points, that structure's gap is zero in r²SCAN.", "DFT often gives a metal weak moments that the real one lacks, so this one's may not be real."]}, "run_times": {"relaxation_and_ground_state": ["The learned potential PET-MAD, first guess at the structure, which DFT may not use (6 atoms): 10 s on 4 vCPUs (AMD EPYC).", "r²SCAN single point, 8 runs (6 atoms): from 15 s (200 k-points, light settings) to 79 s (200 k-points, spin-polarised, light settings) on 4 vCPUs (Intel Xeon), summing to 5.5 min.", "r²SCAN single point, 14 runs (spin-polarised): from 9 s (12 atoms, 96 k-points, light settings) to 1.8 min (12 atoms, 288 k-points) on 16 vCPUs, summing to 7.3 min.", "r²SCAN relaxation, 2 runs (spin-polarised, 6 steps): 47 s (6 atoms, 196 k-points) and 67 s (12 atoms, 120 k-points) on 16 vCPUs (Intel Xeon).", "r²SCAN single point with band energies (12 atoms, 288 k-points, bands at 373 k-points, spin-polarised): 2.3 min on 16 vCPUs (Intel Xeon).", "Together these used 3.4 vCPU-hours."]}}